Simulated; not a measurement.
{"formula": "Mg6MnFeO8", "space_group": "P4/mmm", "property": "altermagnetism and spin splitting", "method": {"name": "r²SCAN+U (U = 1.7 eV on Mn and 2.5 eV on Fe)", "program": "dft", "known_error": "Its classing of a given order agreed with a second analysis for all 137 antiferromagnets in our tests, so it is as sure as the calculated order and structure."}, "notes": ["These values belong to the calculated collinear order, which may well not be the real one, and another order would have others.", "In the calculated order, spins are opposed in all of the Fe–Mn pairs at 4.24 Å and in all of the Fe–Fe pairs at 4.28 Å. The real crystal's pattern can be another.", "The remaining notes are on the crystal's structure and ground state.", "In our tests on oxides, the gap in r²SCAN with a U missed measured ones by 0.5 eV on average, and was about as often too wide as too narrow.", "r²SCAN+U can choose the wrong magnetic order, or give one to a crystal that really has none."], "caution": "Some of these results are doubtful; see the notes after them.", "values": {"is_altermagnet": false, "largest_spin_moment_within_a_sphere_μB": 4.15}, "structure": {"cell": {"a": 4.283, "c": 8.477}, "sites": [["Mg", "1a", 0, 0, 0], ["Mg", "1b", 0, 0, 0.5], ["Mg", "4i", 0, 0.5, 0.2528], ["Mn", "1c", 0.5, 0.5, 0], ["Fe", "1d", 0.5, 0.5, 0.5], ["O", "2e", 0, 0.5, 0.5], ["O", "2f", 0, 0.5, 0], ["O", "2g", 0, 0, 0.2493], ["O", "2h", 0.5, 0.5, 0.2554]], "relaxed_in": "r²SCAN+U (U = 1.7 eV on Mn and 2.5 eV on Fe)", "starting_structure": "a calculated one from the Materials Project"}, "ground_state": {"method": "r²SCAN+U", "program": "dft", "energy_above_hull_meV_per_atom": 27, "magnetic_order": "antiferromagnetic", "kind_of_order_is_decided_in_this_method": false}, "notes_on_the_results": {"notes": ["It isn't an altermagnet, since a translation takes one spin's atoms to the other's, which makes the two spins' bands the same at every k-point. It isn't ranked against other sorts of order, since a lower state was reached in which they weren't tried.", "The remaining notes are on the crystal's structure and ground state.", "The lowest calculated mixture of competing phases rests on the fitted energy of Fe, with which that metal's compounds are usually off by 0.1 eV for each of its atoms, and seldom by over 0.3. Alloys and other metal-rich compounds of Fe are left out in r²SCAN+U, and one of them might lower the mixture.", "The magnetic order is undecided, since a last start reached a state below the one that is given, and no other orders were tried there.", "Relaxed from bonds that are long and short in turn from ion to ion, which the starting structure's symmetry forbids, the crystal reaches a state with opposed spins that lies 5.9 meV per Mn or Fe atom below the state that is given, with a gap of about 2.7 eV. That shifts atoms by up to 0.07 Å, and the gain includes any tilts or other moves that come with it. So it would distort, and the values are the undistorted crystal's."]}}